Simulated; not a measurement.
{"formula": "DyMoB4", "space_group": "Pbam", "property": "band gap", "method": {"name": "HSE06, without phonons or spin–orbit coupling", "program": "our DFT code", "known_error": "In our tests on six semiconductors with 4f electrons in the core, HSE06's gap was narrower than the measured one, mostly an edge of absorption, by 0.35 eV on average and by up to 0.6."}, "notes": ["HSE06's band edges were sought on its k-mesh, at points where the ground state's bands lie at or near their edges, and where its own levels pointed to a narrower gap. So a place that symmetry doesn't fix is usually taken from those bands, and is only rough.", "Real 4f levels can lie within the gap, and absorb light below it.", "Coordinates of k are in the reciprocal axes of the conventional cell.", "The remaining notes are on the crystal's structure and ground state.", "Dy is calculated as trivalent, with its 4f electrons held in the core, so their moment and levels are left out. Its PAW file is pslibrary's, regenerated with an added f projector that was set by agreement with VASP."], "values": {"band_gap_eV": 0.48, "gap_type": "indirect", "valence_top_at": "near k = (0.27, 0, 0)", "conduction_bottom_at": "near k = (0.38, 0, 0.1)", "least_direct_gap_eV": 0.6, "least_direct_gap_at": "near k = (0.33, 0, 0)"}, "structure": {"cell": {"a": 6.015, "b": 11.622, "c": 3.62}, "sites": [["Dy", "4g", 0.1272, 0.1495, 0], ["Mo", "4g", 0.1287, 0.4169, 0], ["B", "4h", 0.0241, 0.6934, 0.5], ["B", "4h", 0.1139, 0.5474, 0.5], ["B", "4h", 0.1337, 0.9681, 0.5], ["B", "4h", 0.2139, 0.814, 0.5]], "relaxed_in": "r²SCAN", "starting_structure": "a calculated one from the Materials Project"}, "ground_state": {"method": "r²SCAN", "program": "our DFT code", "energy_above_hull_meV_per_atom": 0, "band_gap_eV": 0.29, "magnetic_order_without_4f_moments": "none"}, "notes_on_the_results": {"notes": ["At their nearest, the two edges' k-points lie 0.21 Å⁻¹ apart."]}, "run_times": {"this_property": ["Our DFT code, HSE06 single point with band energies, 3 runs (24 atoms, 64 k-points): from 4.2 min (bands at 6 k-points) to 7.2 min (bands at 8 k-points) on 16 vCPUs (AMD EPYC), summing to 17 min."]}}